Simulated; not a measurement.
{"formula": "Li2MnO2", "space_group": "P-3m1", "property": "altermagnetism and spin splitting", "method": {"name": "r²SCAN+U (U = 1.7 eV on Mn)", "program": "dft", "known_error": "Its classing of a given order agreed with a second analysis for all 137 antiferromagnets in our tests, so it is as sure as the calculated order and structure."}, "notes": ["These values belong to the calculated collinear order, which may well not be the real one, and another order would have others.", "The remaining notes are on the crystal's structure and ground state.", "A non-collinear magnetic order, of which none was calculated, may be lower.", "In our tests on oxides of divalent Mn or Ni, the gap in r²SCAN with a U was mostly too narrow, by up to 1.8 eV.", "r²SCAN+U can choose the wrong magnetic order, or give one to a crystal that really has none."], "caution": "The crystal's structure or ground state is in some doubt; see the notes after the results.", "values": {"is_altermagnet": false, "largest_spin_moment_within_a_sphere_μB": 4.28}, "structure": {"cell": {"a": 3.169, "c": 5.268}, "sites": [["Li", "2d", "1/3", "2/3", 0.3703], ["Mn", "1a", 0, 0, 0], ["O", "2d", "1/3", "2/3", 0.7519]], "relaxed_in": "r²SCAN+U (U = 1.7 eV on Mn)", "starting_structure": "a measured one from the Crystallography Open Database"}, "ground_state": {"method": "r²SCAN+U", "program": "dft", "energy_above_hull_meV_per_atom": 6, "magnetic_order": "antiferromagnetic"}, "notes_on_the_results": {"notes": ["In the calculated order, spins are opposed in 2/3 of the Mn–Mn pairs at 3.17 Å. The real crystal's pattern can be another.", "It isn't an altermagnet, since a translation takes one spin's atoms to the other's, which makes the two spins' bands the same at every k-point. None of the orders that were searched is one.", "The remaining notes are on the crystal's structure and ground state.", "In its magnetic order, a distortion shifts atoms by up to 0.02 Å, which is averaged out in the structure that is given."]}}